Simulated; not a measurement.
{"formula": "Sc6Mg2CO", "space_group": "Fm-3m", "property": "optical response and colour of a metal", "method": {"name": "r²SCAN", "program": "dft", "known_error": "In our tests on 21 metals, its reflectance near 633 nm missed the measured one by 4 percentage points in the median, but by 19 to 28 in copper, TiN and AuAl₂, and in an earlier test by 38 in VN."}, "notes": ["The spectrum is that of independent particles, without local fields or spin–orbit coupling. The free electrons' damping isn't calculated, but taken as 0.1 eV. The transitions between bands are smeared by 0.1 eV, and their lifetimes, which would smooth peaks and dips, are left out.", "A reflectance is a flat surface's at normal incidence, and the colour is that of its mirror reflection in daylight. They and ε are means over polarisations. The film is free-standing and has that mean ε, and the sunlight is AM1.5G. The sphere is far smaller than the wavelength, and a value for a range is a mean over photon energy. The dip is the lowest clear local minimum from 390 to 750 nm, and its place is only rough.", "The lowest plasmon is taken as the first energy at which ε₁ rises through zero with an ε₂ under 2, or under 5 if that zero is sharp. The strongest peak of energy loss can lie far higher. Over 8 eV ε₁ often grazes zero, so the plasmon can be many eV wide, and another zero could have counted. Its energy hasn't been tested against measurement."], "structure": {"cell": {"a": 9.099}, "sites": [["Sc", "24e", 0.2487, 0, 0], ["Mg", "8c", 0.25, 0.25, 0.25], ["C", "4a", 0, 0, 0], ["O", "4b", 0.5, 0.5, 0.5]], "relaxed_in": "r²SCAN", "starting_structure": "a calculated one from the Alexandria database"}, "values": {"unscreened_plasma_energy_of_free_electrons_eV": 1.14, "lowest_plasmon_eV": 12.2, "interband_onset_eV": null, "reflectance_percent": {"450 nm": 44, "550 nm": 44, "633 nm": 46, "650 nm": 45}, "permittivity_at_633_nm": {"ε1": 5.2, "ε2": 16}, "dip_in_reflectance": {"wavelength_nm": 480, "reflectance_percent": 39}, "interband_ε2": {"0.5 eV": 30, "0.75 eV": 24, "1 eV": 17, "1.25 eV": 17, "1.5 eV": 23, "2 eV": 17, "3 eV": 15, "5 eV": 3.9}, "colour_CIELAB": {"L*": 73, "a*": 3, "b*": 2, "C*": 4}, "sunlight_absorbed_by_an_opaque_piece_percent": 53, "daylight_through_a_10_nm_film_percent": 32, "absorption_of_a_small_sphere_in_water_um2_per_um3": {"400 to 700 nm": 16, "700 to 1350 nm": 5.6}, "mean_interband_ε2_from_800_to_2500_nm": 21}, "ground_state": {"method": "r²SCAN", "program": "dft", "energy_above_hull_meV_per_atom": 0, "magnetic_order": "none"}, "notes_on_the_results": {"notes": ["The mean ε₁ first rises through zero at 3.92 eV, but with an ε₂ of 6.6 that is too damped to count as a plasmon. The lowest zero that is sharp, or has little loss, is the plasmon at 12.20 eV.", "Up to 8 eV, the mean ε₂ of the transitions between bands has local peaks of 24 at 1.4 eV, 15 at 2.9 eV and 8.6 at 5.6 eV. It is already over 1 at 0.3 eV, the lowest energy that is looked at, so no onset is given. A clear window, in which it stays under 1 just above the plasmon, is looked for only where the plasmon lies under 5 eV.", "Between 0.5 and 5 eV, a small sphere of it in water absorbs with its most prominent peak at 4.84 eV, where its cross-section for each volume is 95 μm² per μm³ and ε is −1.3 + 4.4i. The sphere's plasmon needs ε₁ near −3.5 and a small ε₂."]}, "run_times": {"this_property": ["r²SCAN single point with independent-particle optics (10 atoms, 7×7×7 k-mesh, 135 bands, k·p interpolation between the k-points): 32 s on 4 vCPUs (AMD EPYC)."]}}